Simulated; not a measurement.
{"formula": "SrLaIr4", "space_group": "F-43m", "property": "orbital make-up of the electronic states", "method": {"name": "r²SCAN, with Löwdin's projections of the states", "program": "our DFT code", "known_error": "In our tests on 61 crystals, our DFT code and VASP agreed within 0.05 eV on a centre and 1 point on a share nine times in ten, but another choice of orbitals often changes a share by 10 to 60% of itself, and typically moves a centre by 0.1 eV, or by 0.3 for an early metal's d and 0.7 for a metal's p."}, "notes": ["Our DFT code projects the states on free atoms' orbitals, made orthogonal by Löwdin's method, and our own script averages over energy, so counts and shares are approximate.", "A shell's centre is the mean energy of the middle 80% of its filled states, over all its element's atoms, and its marks are the means around their 10% and 90% points. Its count includes its share of the bonds, so a formally empty shell has one too.", "Energies are from the Fermi level, and states are counted down to −12 eV, or −17 for La 5d. A shell may have gaps between its marks, so its centre is a mean and needn't be a level. Weight in a distant band can pull a mark far out, and the centre too.", "Densities of states are of both spins, and are converged to about 5%, except beside narrow peaks and in dips. Those at the Fermi level are averaged over about 0.1 eV, so beside a steep edge they take in its tail.", "The rest of the states lies in shells that aren't named, such as most elements' outer s, or in no orbital, as between the atoms. Most metals' empty p shells aren't projected on, so their neighbours' counts and shares take in part of that weight.", "The empty d shell of Sr is projected on for the shares, and not for the counts.", "The d shells of Sr and La are wide enough to take in part of the neighbours' states, so their weight in the filled states and at the Fermi level can be too high.", "The f shell of La is empty in the free atom, so its count is mixed in from other states, and its weight in the filled states and at the Fermi level depends much on the projection.", "These states are calculated without spin–orbit coupling, which would split Ir 5d."], "caution": "The crystal's structure or ground state is in some doubt; see the notes after the results.", "structure": {"cell": {"a": 7.701}, "sites": [["Sr", "4a", 0, 0, 0], ["La", "4c", 0.25, 0.25, 0.25], ["Ir", "16e", 0.6251, 0.6251, 0.6251]], "relaxed_in": "r²SCAN", "starting_structure": "a calculated one from the Alexandria database"}, "values": {"filled_shells": {"La 5d": {"electrons_per_atom": 2.3, "centre_eV": -2.85, "lower_mark_eV": -5.2, "upper_mark_eV": -0.9}, "La 4f": {"electrons_per_atom": 0.3, "centre_eV": -1.81, "lower_mark_eV": -4.1, "upper_mark_eV": -0.4}, "Ir 5d": {"electrons_per_atom": 8.0, "centre_eV": -2.54, "lower_mark_eV": -4.7, "upper_mark_eV": -0.6}}, "states_at_the_fermi_level_per_eV_per_atom": 1.05, "mean_states_per_eV_per_atom_in_ranges_from_the_fermi_level": {"−1.5 to 0 eV": 1.22, "−0.3 to 0 eV": 1.03, "0 to 0.3 eV": 0.62, "0 to 1.5 eV": 0.57}, "shares_at_the_fermi_level_percent": {"Ir 5d": 88, "La 5d": 4, "Sr 4d": 2, "La 4f": 1, "the rest": 4}, "states_at_the_fermi_level_per_eV_per_atom_of_its_element": {"Sr 4d": 0.16, "La 5d": 0.28, "La 4f": 0.063, "Ir 5d": 1.38}}, "ground_state": {"method": "r²SCAN", "program": "our DFT code", "energy_above_hull_meV_per_atom": 17, "magnetic_order": "ferromagnetic", "kind_of_order_is_decided_in_this_method": false}, "notes_on_the_results": {"notes": ["Within 1.5 eV of the Fermi level the density of states, per eV and atom and averaged over about 0.1 eV, is highest (2.13) at −0.75 eV. It stays above half of that from −1.13 to −0.53 eV. Within 1.5 eV of the Fermi level it is lowest (0.25) at the upper end of that range.", "The remaining notes are on the crystal's structure and ground state.", "The magnetic order is undecided, since the lowest states are too close to rank with confidence. DFT often gives a metal weak moments that the real one lacks, so this one's may not be real.", "The moments vanish in a run with spin–orbit coupling, so the magnetic order that is given may exist only without it."]}, "run_times": {"this_property": ["Our DFT code, r²SCAN single point with density of states, 2 runs (6 atoms, 8×8×8 k-mesh, 15×15×15 k-mesh for the density of states, spin-polarised): 92 to 96 s each on 4 vCPUs (AMD EPYC).", "Our DFT code, r²SCAN single point with density of states, 2 runs (6 atoms, 12×12×12 k-mesh, 15×15×15 k-mesh for the density of states, spin-polarised): 41 to 54 s each on 16 vCPUs (AMD EPYC).", "Together these used 38 vCPU-minutes.", "Of these, the runs added for the analysis of the shells (methods run: r²SCAN) used 21 vCPU-minutes.", "Of these, the runs added for the analysis of the Fermi level (methods run: r²SCAN) used 17 vCPU-minutes.", "A calculation may also rest on runs that weren't added for it."]}}